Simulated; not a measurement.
{"series": "AlN with 2 X on cation sites and 2 Ge on cation sites, in a cell of 48 formula units, stress-free", "what_changes": "the element X", "about": "These values are gathered from the members' own records, and the series may have further members that aren't given here. A pair of members is compared in the methods that have both. The methods disagree on it if two put it in opposite orders, each by more than any stated margin, and it's otherwise too close to tell if one is within that margin. Signs are counted likewise. A percentage is null where the mean size is within the margin. Agreement between methods doesn't show that they're right.", "quantities": [{"quantity": "the rock salt phase's energy over the wurtzite phase's, in meV per formula unit", "methods_and_checks": ["DFT, from structures that the learned potential PET-MAD proposed. Each semilocal functional has its own relaxations, and any other method is a single point on those of r²SCAN+rVV10. Rock salt's cations are always quasi-random. The nearest checks against measurements follow, for r²SCAN+rVV10. The dopant's share past which rock salt is lower than wurtzite, against where it first appears in films: 33% off on 4 values (mark 25%). This missed our marks. It's 49% against 35 to 40% in AlScN, 37% against 58% in ZnMgO, and 19% against 30% in AlCrN."], "members": [{"member": "Be", "r²SCAN+rVV10": 359.0, "r²SCAN": 399.6, "PBEsol": 266.1, "LDA": 253.9, "HSE06": 351.0}, {"member": "Mg", "r²SCAN+rVV10": 322.1, "r²SCAN": 364.1, "PBEsol": 232.1, "LDA": 217.9, "HSE06": 316.5}, {"member": "Ca", "r²SCAN+rVV10": 351.7, "r²SCAN": 394.0, "PBEsol": 256.0, "LDA": 242.7, "HSE06": 347.9}, {"member": "Sr", "r²SCAN+rVV10": 420.8, "r²SCAN": 462.3, "PBEsol": 318.7, "LDA": 310.2, "HSE06": 414.6}, {"member": "Zn", "r²SCAN+rVV10": 367.0, "r²SCAN": 409.4, "PBEsol": 276.5, "LDA": 265.2, "HSE06": 361.2}], "agreement": {"margin": 2.0, "all methods": {"on_each_member's_sign": {"agree": 5, "disagree": 0}, "on_each_pair's_order": {"agree": 10, "disagree": 0}}, "r²SCAN against r²SCAN+rVV10": {"on_each_member's_sign": {"agree": 5, "disagree": 0}, "on_each_pair's_order": {"agree": 10, "disagree": 0}, "mean_difference": 41.8, "mean_absolute_difference_as_percent_of_the_mean_size": 11.5, "mean_absolute_difference_in_changes_between_members_as_percent_of_their_mean_size": 2.1}, "PBEsol against r²SCAN+rVV10": {"on_each_member's_sign": {"agree": 5, "disagree": 0}, "on_each_pair's_order": {"agree": 10, "disagree": 0}, "mean_difference": -94.2, "mean_absolute_difference_as_percent_of_the_mean_size": 25.9, "mean_absolute_difference_in_changes_between_members_as_percent_of_their_mean_size": 13.8}, "LDA against r²SCAN+rVV10": {"on_each_member's_sign": {"agree": 5, "disagree": 0}, "on_each_pair's_order": {"agree": 10, "disagree": 0}, "mean_difference": -106.0, "mean_absolute_difference_as_percent_of_the_mean_size": 29.1, "mean_absolute_difference_in_changes_between_members_as_percent_of_their_mean_size": 10.5}, "HSE06 against r²SCAN+rVV10": {"on_each_member's_sign": {"agree": 5, "disagree": 0}, "on_each_pair's_order": {"agree": 10, "disagree": 0}, "mean_difference": -5.88, "mean_absolute_difference_as_percent_of_the_mean_size": 1.6, "mean_absolute_difference_in_changes_between_members_as_percent_of_their_mean_size": 4.2}}}, {"quantity": "the wurtzite phase's gap, in eV", "methods_and_checks": ["DFT, from structures that the learned potential PET-MAD proposed. Each semilocal functional has its own relaxations, and any other method is a single point on those of r²SCAN+rVV10. The gap counts a defect's level. The nearest checks against measurements follow. The HSE06 gap, against AlScN, AlBN, AlYN and ZnMgO films: 12% off on 13 values (mark 10%); the changes are 39% off; 7 of 8 go the right way. This missed our marks."], "members": [{"member": "Be", "r²SCAN+rVV10": 4.47, "r²SCAN": 4.48, "PBEsol": 3.75, "LDA": 4.01, "HSE06": 5.27}, {"member": "Mg", "r²SCAN+rVV10": 4.33, "r²SCAN": 4.34, "PBEsol": 3.62, "LDA": 3.88, "HSE06": 5.14}, {"member": "Ca", "r²SCAN+rVV10": 3.91, "r²SCAN": 3.92, "PBEsol": 3.25, "LDA": 3.49, "HSE06": 4.75}, {"member": "Sr", "r²SCAN+rVV10": 3.64, "r²SCAN": 3.65, "PBEsol": 2.99, "LDA": 3.22, "HSE06": 4.48}, {"member": "Zn", "r²SCAN+rVV10": 4.11, "r²SCAN": 4.11, "PBEsol": 3.44, "LDA": 3.7, "HSE06": 4.95}], "agreement": {"margin": 0.03, "all methods": {"on_each_member's_sign": {"agree": 5, "disagree": 0}, "on_each_pair's_order": {"agree": 10, "disagree": 0}}, "r²SCAN against r²SCAN+rVV10": {"on_each_member's_sign": {"agree": 5, "disagree": 0}, "on_each_pair's_order": {"agree": 10, "disagree": 0}, "mean_difference": 0.008, "mean_absolute_difference_as_percent_of_the_mean_size": 0.2, "mean_absolute_difference_in_changes_between_members_as_percent_of_their_mean_size": 1.0}, "PBEsol against r²SCAN+rVV10": {"on_each_member's_sign": {"agree": 5, "disagree": 0}, "on_each_pair's_order": {"agree": 10, "disagree": 0}, "mean_difference": -0.682, "mean_absolute_difference_as_percent_of_the_mean_size": 16.7, "mean_absolute_difference_in_changes_between_members_as_percent_of_their_mean_size": 9.1}, "LDA against r²SCAN+rVV10": {"on_each_member's_sign": {"agree": 5, "disagree": 0}, "on_each_pair's_order": {"agree": 10, "disagree": 0}, "mean_difference": -0.432, "mean_absolute_difference_as_percent_of_the_mean_size": 10.6, "mean_absolute_difference_in_changes_between_members_as_percent_of_their_mean_size": 6.2}, "HSE06 against r²SCAN+rVV10": {"on_each_member's_sign": {"agree": 5, "disagree": 0}, "on_each_pair's_order": {"agree": 10, "disagree": 0}, "mean_difference": 0.826, "mean_absolute_difference_as_percent_of_the_mean_size": 20.2, "mean_absolute_difference_in_changes_between_members_as_percent_of_their_mean_size": 5.3}}}, {"quantity": "the barrier to uniform reversal by the layered hexagonal structure, in meV per formula unit", "methods_and_checks": ["DFT, from structures that the learned potential PET-MAD proposed. Each semilocal functional has its own relaxations, and any other method is a single point on those of r²SCAN+rVV10. A barrier is its top over the starting state, so it leaves out the larger climb from any lower structure on the way. Barriers have no measured values. The nearest checks against measurements follow, for r²SCAN+rVV10. The steepest slope of a uniform reversal's energy against its polarisation, in stress-free cells, against alloy films' coercive fields: 4.0 times as large on 9 values (mark 50%). This missed our marks. In clamped AlScN it's 6 times. Films switch by nuclei and moving walls. That slope's relative changes, against those of coercive fields: the changes are 39% off; 12 of 14 go the right way. This met our marks."], "members": [{"member": "Be", "r²SCAN+rVV10": 247.2, "r²SCAN": 256.4, "PBEsol": 214.0, "LDA": 213.4, "HSE06": 245.1}, {"member": "Mg", "r²SCAN+rVV10": 233.7, "r²SCAN": 242.7, "PBEsol": 201.7, "LDA": 201.1, "HSE06": 231.9}, {"member": "Ca", "r²SCAN+rVV10": 246.4, "r²SCAN": 255.7, "PBEsol": 209.7, "LDA": 208.7, "HSE06": 244.7}, {"member": "Sr", "r²SCAN+rVV10": 283.1, "r²SCAN": 292.2, "PBEsol": 241.5, "LDA": 242.4, "HSE06": 279.7}, {"member": "Zn", "r²SCAN+rVV10": 255.2, "r²SCAN": 264.4, "PBEsol": 222.0, "LDA": 222.3, "HSE06": 252.9}], "agreement": {"margin": 2.0, "all methods": {"on_each_member's_sign": {"agree": 5, "disagree": 0}, "on_each_pair's_order": {"agree": 9, "disagree": 0, "too_close_to_tell": 1}}, "r²SCAN against r²SCAN+rVV10": {"on_each_member's_sign": {"agree": 5, "disagree": 0}, "on_each_pair's_order": {"agree": 9, "disagree": 0, "too_close_to_tell": 1}, "mean_difference": 9.16, "mean_absolute_difference_as_percent_of_the_mean_size": 3.6, "mean_absolute_difference_in_changes_between_members_as_percent_of_their_mean_size": 0.7}, "PBEsol against r²SCAN+rVV10": {"on_each_member's_sign": {"agree": 5, "disagree": 0}, "on_each_pair's_order": {"agree": 9, "disagree": 0, "too_close_to_tell": 1}, "mean_difference": -35.3, "mean_absolute_difference_as_percent_of_the_mean_size": 14.0, "mean_absolute_difference_in_changes_between_members_as_percent_of_their_mean_size": 21.1}, "LDA against r²SCAN+rVV10": {"on_each_member's_sign": {"agree": 5, "disagree": 0}, "on_each_pair's_order": {"agree": 9, "disagree": 0, "too_close_to_tell": 1}, "mean_difference": -35.5, "mean_absolute_difference_as_percent_of_the_mean_size": 14.0, "mean_absolute_difference_in_changes_between_members_as_percent_of_their_mean_size": 19.5}, "HSE06 against r²SCAN+rVV10": {"on_each_member's_sign": {"agree": 5, "disagree": 0}, "on_each_pair's_order": {"agree": 9, "disagree": 0, "too_close_to_tell": 1}, "mean_difference": -2.26, "mean_absolute_difference_as_percent_of_the_mean_size": 0.9, "mean_absolute_difference_in_changes_between_members_as_percent_of_their_mean_size": 3.6}}}, {"quantity": "the barrier on the lowest free path found, in meV per formula unit", "methods_and_checks": ["DFT, from structures that the learned potential PET-MAD proposed. Each semilocal functional has its own relaxations, and any other method is a single point on those of r²SCAN+rVV10. A barrier is its top over the starting state, so it leaves out the larger climb from any lower structure on the way. On a free path the rows of atoms needn't reverse in step, so its barrier depends on the cell's size. The main method is r²SCAN+rVV10. The other methods have only the saddle that is highest in the main one. Barriers have no measured values. The nearest checks against measurements follow, for r²SCAN+rVV10. The steepest slope of a uniform reversal's energy against its polarisation, in stress-free cells, against alloy films' coercive fields: 4.0 times as large on 9 values (mark 50%). This missed our marks. In clamped AlScN it's 6 times. Films switch by nuclei and moving walls. That slope's relative changes, against those of coercive fields: the changes are 39% off; 12 of 14 go the right way. This met our marks."], "members": [{"member": "Be", "r²SCAN+rVV10": 92.6, "r²SCAN": 89.0, "PBEsol": 89.9, "LDA": 93.4, "HSE06": 89.2}, {"member": "Mg", "r²SCAN+rVV10": 91.2, "r²SCAN": 87.6, "PBEsol": 88.8, "LDA": 92.4, "HSE06": 87.9}, {"member": "Ca", "r²SCAN+rVV10": 87.9, "r²SCAN": 84.6, "PBEsol": 85.2, "LDA": 88.5, "HSE06": 84.8}, {"member": "Sr", "r²SCAN+rVV10": 87.4, "r²SCAN": 83.5, "PBEsol": 84.8, "LDA": 88.6, "HSE06": 83.4}, {"member": "Zn", "r²SCAN+rVV10": 94.1, "r²SCAN": 90.3, "PBEsol": 91.2, "LDA": 94.9, "HSE06": 90.1}], "agreement": {"margin": 2.0, "all methods": {"on_each_member's_sign": {"agree": 5, "disagree": 0}, "on_each_pair's_order": {"agree": 7, "disagree": 0, "too_close_to_tell": 3}}, "r²SCAN against r²SCAN+rVV10": {"on_each_member's_sign": {"agree": 5, "disagree": 0}, "on_each_pair's_order": {"agree": 7, "disagree": 0, "too_close_to_tell": 3}, "mean_difference": -3.64, "mean_absolute_difference_as_percent_of_the_mean_size": 4.0, "mean_absolute_difference_in_changes_between_members_as_percent_of_their_mean_size": 7.7}, "PBEsol against r²SCAN+rVV10": {"on_each_member's_sign": {"agree": 5, "disagree": 0}, "on_each_pair's_order": {"agree": 7, "disagree": 0, "too_close_to_tell": 3}, "mean_difference": -2.66, "mean_absolute_difference_as_percent_of_the_mean_size": 2.9, "mean_absolute_difference_in_changes_between_members_as_percent_of_their_mean_size": 6.1}, "LDA against r²SCAN+rVV10": {"on_each_member's_sign": {"agree": 5, "disagree": 0}, "on_each_pair's_order": {"agree": 7, "disagree": 0, "too_close_to_tell": 3}, "mean_difference": 0.92, "mean_absolute_difference_as_percent_of_the_mean_size": 1.0, "mean_absolute_difference_in_changes_between_members_as_percent_of_their_mean_size": 8.8}, "HSE06 against r²SCAN+rVV10": {"on_each_member's_sign": {"agree": 5, "disagree": 0}, "on_each_pair's_order": {"agree": 7, "disagree": 0, "too_close_to_tell": 3}, "mean_difference": -3.56, "mean_absolute_difference_as_percent_of_the_mean_size": 3.9, "mean_absolute_difference_in_changes_between_members_as_percent_of_their_mean_size": 13.8}}}, {"quantity": "the polarisation that reverses by the layered hexagonal structure, in μC/cm²", "methods_and_checks": ["DFT, from structures that the learned potential PET-MAD proposed. Each semilocal functional has its own relaxations, and any other method is a single point on those of r²SCAN+rVV10. The nearest checks against measurements follow, for r²SCAN+rVV10. The polarisation, against the remanent one of AlScN, AlBN, AlYN, AlGdN, GaScN and ZnMgO films: 7% off on 15 values (mark 10%); the changes are 37% off; 6 of 6 go the right way. This met our marks."], "members": [{"member": "Be", "r²SCAN+rVV10": 136.2, "r²SCAN": 136.0, "PBEsol": 135.1, "LDA": 137.3}, {"member": "Mg", "r²SCAN+rVV10": 134.5, "r²SCAN": 134.2, "PBEsol": 133.4, "LDA": 135.5}, {"member": "Ca", "r²SCAN+rVV10": 132.9, "r²SCAN": 132.7, "PBEsol": 131.8, "LDA": 133.9}, {"member": "Sr", "r²SCAN+rVV10": 132.2, "r²SCAN": 132.0, "PBEsol": 131.2, "LDA": 133.3}, {"member": "Zn", "r²SCAN+rVV10": 135.4, "r²SCAN": 135.1, "PBEsol": 134.3, "LDA": 136.6}], "agreement": {"margin": 0.3, "all methods": {"on_each_member's_sign": {"agree": 5, "disagree": 0}, "on_each_pair's_order": {"agree": 10, "disagree": 0}}, "r²SCAN against r²SCAN+rVV10": {"on_each_member's_sign": {"agree": 5, "disagree": 0}, "on_each_pair's_order": {"agree": 10, "disagree": 0}, "mean_difference": -0.24, "mean_absolute_difference_as_percent_of_the_mean_size": 0.2, "mean_absolute_difference_in_changes_between_members_as_percent_of_their_mean_size": 2.9}, "PBEsol against r²SCAN+rVV10": {"on_each_member's_sign": {"agree": 5, "disagree": 0}, "on_each_pair's_order": {"agree": 10, "disagree": 0}, "mean_difference": -1.08, "mean_absolute_difference_as_percent_of_the_mean_size": 0.8, "mean_absolute_difference_in_changes_between_members_as_percent_of_their_mean_size": 1.9}, "LDA against r²SCAN+rVV10": {"on_each_member's_sign": {"agree": 5, "disagree": 0}, "on_each_pair's_order": {"agree": 10, "disagree": 0}, "mean_difference": 1.08, "mean_absolute_difference_as_percent_of_the_mean_size": 0.8, "mean_absolute_difference_in_changes_between_members_as_percent_of_their_mean_size": 4.8}}}]}